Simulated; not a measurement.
{"formula": "C7H14BiNO2S2", "space_group": "P2_1", "property": "effective masses", "method": {"name": "r²SCAN+rVV10 without spin–orbit coupling or phonons, as the bare bands' conductivity masses, averaged over each edge's carriers at 300 K", "program": "The DFT code and BoltzTraP2 26.3.1", "known_error": "We have no test on crystals of molecules or on bands as narrow as its electrons', whose masses depend strongly on the functional, and whose real carriers often hop as small polarons."}, "notes": ["A carrier's mass is the harmonic mean over directions.", "The distance to the next band is the least at one k-point, among the states within 0.1 eV of the edge.", "Spin–orbit coupling on its heavy atoms can change the masses markedly.", "Coordinates of k are in the reciprocal axes of the conventional cell.", "The remaining notes are on the crystal's structure and ground state.", "Without spin–orbit coupling, the gap in r²SCAN+rVV10 of a compound of Pb, Bi or Po can be far wider than the real one, as it is in PbTe and Bi₂Te₃.", "With spin–orbit coupling a gap in r²SCAN+rVV10 is usually too narrow, so it needn't be nearer the real one than the gap without."], "caution": "Some of these results are doubtful; see the notes after them.", "structure": {"cell": {"a": 8.736, "b": 7.264, "c": 9.14, "beta": 110.17}, "sites": [["N", "2a", 0.1031, 0.0028, 0.255], ["H", "2a", 0.0063, 1.0381, 0.0097], ["H", "2a", 0.0125, 0.9205, 0.6458], ["H", "2a", 0.0383, 0.5892, 0.6154], ["H", "2a", 0.0289, 0.789, 0.37], ["H", "2a", 0.0906, 0.3127, 0.8307], ["H", "2a", 0.1077, 0.3892, 0.2356], ["H", "2a", 0.1104, 0.7171, 0.2252], ["H", "2a", 0.1168, 0.6521, 0.8142], ["H", "2a", 0.1819, 0.1725, 0.1065], ["H", "2a", 0.202, 0.931, 0.0837], ["H", "2a", 0.3815, 0.8055, 0.9694], ["H", "2a", 0.3668, 0.0868, 0.8012], ["H", "2a", 0.4175, 0.2659, 0.0272], ["H", "2a", 0.4596, 0.4651, 0.9379], ["Bi", "2a", 0.3987, 0.0384, 0.4374], ["C", "2a", 0.0044, 0.6412, 0.7122], ["C", "2a", 0.0338, 0.8182, 0.2546], ["C", "2a", 0.0748, 0.3283, 0.3298], ["C", "2a", 0.1243, 0.0384, 0.1042], ["C", "2a", 0.3935, 0.5649, 0.2047], ["C", "2a", 0.4543, 0.9753, 0.8107], ["C", "2a", 0.491, 0.8719, 0.9631], ["O", "2a", 0.2636, 0.5595, 0.0946], ["O", "2a", 0.4111, 0.6494, 0.3344], ["S", "2a", 0.2548, 0.3185, 0.507], ["S", "2a", 0.3558, 0.8205, 0.646]], "relaxed_in": "r²SCAN+rVV10", "starting_structure": "a measured one from the Crystallography Open Database"}, "values": {"electron_mass_mₑ": 4.6, "electron_masses_by_direction_mₑ": {"along [101]": 3.2, "along b": 4.0, "at 2° from [10−1]": 11}, "electron_density_of_states_mass_mₑ": 5.5, "effective_density_of_conduction_states_at_300_K_per_cm3": 3.3e+20, "conduction_bottom_at": "near k = (0.49, 0.18, 0.01)", "distance_to_the_next_conduction_band_eV": 0.07, "hole_mass_mₑ": 3.0, "hole_masses_by_direction_mₑ": {"along b": 1.4, "along a": 3.5, "normal to the ab plane": 49}, "hole_density_of_states_mass_mₑ": 7.1, "effective_density_of_valence_states_at_300_K_per_cm3": 4.8e+20, "valence_top_at": "near k = (0.03, 0.34, −0.25)", "distance_to_the_next_valence_band_eV": 0.0}, "ground_state": {"method": "r²SCAN+rVV10", "program": "dft", "energy_above_hull_meV_per_atom": 139, "magnetic_order": "none"}, "notes_on_the_results": {"notes": ["HSE06 puts the conduction bottom at zone-boundary point k = (0, 0, 0.5), so the electrons' masses may differ from these.", "HSE06 puts the valence top near k = (0, 0.33, 0.5), so the holes' masses may differ from these.", "The remaining notes are on the crystal's structure and ground state.", "Its volume ends 6% smaller than in the measured structure from which it began. The calculation leaves out thermal and zero-point expansion."]}, "run_times": {"this_property": ["r²SCAN+rVV10 single point with band energies, 7 runs (54 atoms, 24 k-points): from 14 s (bands at 2 k-points) to 2.5 min (bands at 320 k-points) on 16 vCPUs, summing to 9.6 min.", "BoltzTraP2, band interpolation and Boltzmann transport (54 atoms, 8 bands, 738 irreducible k-points): 18 s on 4 vCPUs (AMD EPYC).", "Together these used 2.6 vCPU-hours."]}}